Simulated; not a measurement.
{"formula": "Cu2GeO3", "space_group": "Cc", "property": "band gap", "method": {"name": "HSE06, without phonons or spin–orbit coupling, but for the values that name the coupling", "program": "dft", "known_error": "In our tests on 80 compounds of Cu or Ag, HSE06 missed the measured gap by 0.35 eV on average, and was usually too narrow."}, "notes": ["Coordinates of k are in the reciprocal axes of the conventional cell.", "The remaining notes are on the crystal's structure and ground state.", "r²SCAN binds monovalent Cu in oxides too weakly against divalent Cu and the metal, by about 0.1 eV for each Cu atom in our test against measurement. So it makes Cu₂O unstable against CuO and Cu, though the real one is stable."], "caution": "The crystal's structure or ground state is in some doubt; see the notes after the results.", "structure": {"cell": {"a": 5.486, "b": 10.647, "c": 5.364, "beta": 107.81}, "sites": [["Cu", "4a", 0, 0.1282, 0], ["Cu", "4a", 0.1721, 0.197, 0.6086], ["Ge", "4a", 0.556, 0.0827, 0.4561], ["O", "4a", 0.1832, 0.4618, 0.2957], ["O", "4a", 0.2072, 0.2769, 0.9268], ["O", "4a", 0.2228, 0.0807, 0.3657]], "relaxed_in": "r²SCAN", "starting_structure": "a calculated one from the Open Quantum Materials Database"}, "values": {"band_gap_eV": 1.55, "gap_type": "indirect", "valence_top_at": "zone-boundary point k = (0.5, 0.5, −0.5)", "conduction_bottom_at": "Γ", "least_direct_gap_eV": 1.71, "least_direct_gap_at": "Γ", "band_gap_with_spin_orbit_eV": 1.53}, "ground_state": {"method": "r²SCAN", "program": "dft", "energy_above_hull_meV_per_atom": 182, "band_gap_eV": 0.34, "magnetic_order": "none"}, "notes_on_the_results": {"notes": ["The gap with spin–orbit coupling is HSE06's, less the 0.02 eV that the coupling takes from the gap in r²SCAN on this structure.", "The remaining notes are on the crystal's structure and ground state.", "The crystal's relaxation moved far from the starting structure.", "Another structure of this formula, one built by analogy in space group P2_12_12_1, lies 12 meV per atom below the crystal."]}, "run_times": {"this_property": ["HSE06 single point with band energies (12 atoms, 5×5×5 k-mesh, bands at 1 k-point): 58 s on 16 vCPUs (AMD EPYC).", "r²SCAN+SOC single point with band energies (12 atoms, 5×5×5 k-mesh, with a search for the band edges over many further k-points): 38 s on 16 vCPUs (AMD EPYC).", "Together these used 26 vCPU-minutes.", "Of these, the runs added for a study of the band edges with spin–orbit coupling (methods run: r²SCAN+SOC) used 10 vCPU-minutes.", "A calculation may also rest on runs that weren't added for it."]}}